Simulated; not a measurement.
{"formula": "Cu6SnWS8", "space_group": "F-43m", "property": "surface energy and band edges", "of": {"face": "(3 1 1)", "terminations": ["half a plane of S, with Cu3Sn at 0.36 Å beneath it as cut", "half a plane of S, with 3 Cu at 1.18 Å beneath it as cut"]}, "method": {"name": "r²SCAN on a slab", "program": "dft"}, "notes": ["The cut leaves half of one plane on each side, and a face that ends in a whole plane can have very different values.", "The cut breaks 7.2 Cu–S (2.30 to 2.32 Å) and 2.1 Sn–S (2.44 Å) bonds per nm², besides 2.1 Cu–W (2.72 Å) contacts, for the two new faces together.", "The slab's two sides differ, so its energy and stress are their means, and any pair of numbers is in the order of the terminations.", "The slab is bare and stoichiometric. A learned potential (PET-OMat) chose its cut.", "The values leave out spin–orbit coupling.", "The remaining notes are on the crystal's structure and ground state.", "r²SCAN puts Cu's and Ag's filled d levels too high, so such a compound's gap is typically 0.6 to 1.1 eV too narrow, and can close."], "caution": "Some of these results are doubtful; see the notes after them.", "structure": {"cell": {"a": 10.808}, "sites": [["Cu", "24f", 0.2515, 0, 0], ["Sn", "4c", 0.25, 0.25, 0.25], ["W", "4a", 0, 0, 0], ["S", "16e", 0.3803, 0.3803, 0.3803], ["S", "16e", 0.8795, 0.8795, 0.8795]], "relaxed_in": "r²SCAN", "starting_structure": "a calculated one from the Materials Cloud three-dimensional crystals database, as copied in the data set Massive Atomic Diversity", "slab": {"atoms": 96, "thickness_A": 19.6, "surface_cell": {"a": 7.64, "b": 13.24, "gamma": 106.8}}}, "values": {"mean_surface_energy_J_per_m2": null, "ionisation_energy_eV": null, "electron_affinity_eV": null}, "ground_state": {"method": "r²SCAN", "program": "dft", "energy_above_hull_meV_per_atom": 0, "magnetic_order": "none"}, "notes_on_the_results": {"notes": ["As cut, the slab seems to have an electric field inside, from a polar cut or from charge that passes between its sides, and it wasn't relaxed. Another termination of this face needn't have one. Such a field tilts a slab's levels, and makes its energy depend on its thickness. So its figures are unreliable, and none is given as a value.", "The remaining notes are on the crystal's structure and ground state.", "Learned potentials relaxed some other structures of this formula and put them higher, and DFT didn't calculate them, so one may still be lower."], "on_the_method": {"known_error": "None applies, since it gives no value."}}, "run_times": {"this_property": ["The learned potential PET-OMat, first guess at the structure, which DFT may not use (16 atoms): 10 s on 4 vCPUs (AMD EPYC).", "The learned potential PET-OMat, screening and relaxations of candidate slabs, 5 runs (at most 128 atoms): from 75 s (1 face) to 5.2 min (7 faces) on 16 vCPUs, summing to 17 min.", "r²SCAN relaxation in a fixed cell, 2 runs (9 k-points, cell with vacuum, 5 steps): 72 s (48 atoms) and 2.7 min (80 atoms) on 16 vCPUs (Intel Xeon).", "r²SCAN single point, 19 runs: from 14 s (48 atoms, 6 k-points, cell with vacuum) to 16 min (128 atoms, 32 k-points, cell with vacuum) on 16 vCPUs, summing to 66 min.", "r²SCAN single point, 5 runs (16 atoms): from 43 s (96 k-points) to 2.5 min (176 k-points) on 4 vCPUs (Intel Xeon), summing to 7.1 min.", "r²SCAN single point with band energies (80 atoms, 12 k-points, bands at 14 k-points, cell with vacuum): 4.8 min on 16 vCPUs (Intel Xeon).", "r²SCAN single point with band energies (16 atoms, 4×4×4 k-mesh, bands at 1 k-point): 16 s on 4 vCPUs (Intel Xeon).", "HSE06 single point, 2 runs: 30 s (16 atoms, 4×4×4 k-mesh) and 3.4 min (48 atoms, 6 k-points, cell with vacuum) on 16 vCPUs.", "Together these used 26 vCPU-hours.", "These runs were for 7 cuts of its faces together."]}}